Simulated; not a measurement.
{"formula": "Ba5Au6", "space_group": "Cmmm", "property": "relaxed structure and formation energy", "method": {"name": "r²SCAN", "program": "our DFT code", "known_error": "On alloys and other crystals with few anions or none in our tests, it missed measured formation enthalpies by 0.05 eV per atom and volumes by 1.5% on average. Its competing phases and elements may have used any of our builds. Put on one zero, their energies agreed within 0.13 meV per atom in nine of ten, but about one magnetic run in fifty ended in another state."}, "notes": ["A learned potential took the relaxation's first steps, and DFT finished it. No distortion of lower symmetry was looked for, except any that an order of spins or orbitals brings, so the crystal may be unstable against one.", "The values with spin–orbit coupling rest on a further run, with no atom moved. All the others leave it out. In our tests on six compounds, our DFT code and VASP differed by 0.01 eV per atom on average in the coupling's effect on the formation energy.", "The hull is built from a list of measured and predicted phases of these elements, in the same method. Most of those were relaxed by a learned potential and then loosely by DFT, which in a few left the potential's cell as it was.", "In our tests the cohesive energies of 22 transition metals missed by 0.4 eV per atom on average, and a compound carries its elements' errors in proportion.", "The states at the Fermi level are averaged over about 0.1 eV.", "A label such as Ba1 counts that element's sites, in the structure's order.", "The formation energy is relative to bcc Ba and fcc Au.", "Our list of phases has no other structure of this formula, so none was compared."], "values": {"formation_energy_eV_per_atom": -0.793, "energy_above_hull_meV_per_atom": 3, "cohesive_energy_eV_per_atom": 3.59, "band_gap_eV": 0.0, "states_at_fermi_level_per_eV_per_atom": 0.6, "unenhanced_sommerfeld_coefficient_mJ_per_K2_per_mol_of_atoms": 1.42, "density_g_per_cm3": 8.67, "volume_Å3_per_atom": 32.52, "magnetic_order": "none", "formation_energy_with_spin_orbit_eV_per_atom": -0.782, "band_gap_with_spin_orbit_eV": 0.0, "states_at_fermi_level_with_spin_orbit_per_eV_per_atom": 0.59, "dimensions_of_bonding": 3, "is_polar": false, "nearest_neighbours_Å": {"Au–Au": 2.79, "Ba–Au": 3.3}, "neighbours": {"Ba1": "12 Au (8 at 3.56 and 4 at 3.84 Å)", "Ba2": "7 Au (2 at 3.30, 4 at 3.35 and 1 at 3.58 Å) and 8 Ba (4 at 4.34, 2 at 4.46 and 2 at 4.51 Å)", "Ba3": "7 Au (4 at 3.36, 2 at 3.48 and 1 at 3.54 Å) and 8 Ba (2 at 4.16, 4 at 4.34 and 2 at 4.46 Å)", "Au1": "2 Au at 3.08 Å and 7 Ba (4 at 3.36, 2 at 3.48 and 1 at 3.58 Å)", "Au2": "2 Au at 2.96 Å (108° apart) and 7 Ba (4 at 3.35, 1 at 3.54 and 2 at 3.84 Å)", "Au3": "3 Au (1 at 2.79 and 2 at 2.96 Å) and 6 Ba (2 at 3.30 and 4 at 3.56 Å)"}, "lowest_mixture_of_other_formulas": [{"formula": "BaAu", "space_group": "Pnma", "share_of_atoms": 0.636, "formation_energy_eV_per_atom": -0.789, "structure_is_from": "the Materials Project"}, {"formula": "Ba3Au5", "space_group": "Cmcm", "share_of_atoms": 0.364, "formation_energy_eV_per_atom": -0.81, "structure_is_by_analogy": true}], "energy_above_that_mixture_meV_per_atom": 3}, "structure": {"cell": {"a": 4.791, "b": 33.473, "c": 4.462}, "sites": [["Ba", "2a", 0, 0, 0], ["Ba", "4i", 0, 0.3858, 0], ["Ba", "4j", 0, 0.1992, 0.5], ["Au", "4i", 0, 0.2788, 0], ["Au", "4j", 0, 0.0934, 0.5], ["Au", "4j", 0, 0.4584, 0.5]], "relaxed_in": "r²SCAN", "before_relaxation": {"source": "a calculated one from the Alexandria database", "space_group": "Cmmm", "cell": {"a": 4.829, "b": 33.739, "c": 4.534}, "sites": [["Ba", "2a", 0, 0, 0], ["Ba", "4i", 0, 0.3856, 0], ["Ba", "4j", 0, 0.1991, 0.5], ["Au", "4i", 0, 0.2793, 0], ["Au", "4j", 0, 0.0936, 0.5], ["Au", "4j", 0, 0.4583, 0.5]]}}, "notes_on_the_results": {"notes": ["The relaxed crystal is itself among the listed phases, one from Alexandria.", "No lower state came from starting with parallel spins."]}, "run_times": {"relaxation_and_ground_state": ["The learned potential PET-MAD, first guess at the structure, which DFT may not use (11 atoms): 13 s on 4 vCPUs (AMD EPYC).", "Our DFT code, r²SCAN single point, 5 runs (11 atoms): from 15 s (112 k-points, light settings) to 37 s (256 k-points) on 4 vCPUs (AMD EPYC), summing to 2.2 min.", "Our DFT code, r²SCAN relaxation, 2 runs (11 atoms, 4 steps): 12 s (112 k-points) and 18 s (256 k-points) on 16 vCPUs (AMD EPYC).", "Our DFT code, r²SCAN single point with band energies (11 atoms, 128 k-points, bands at 127 k-points): 22 s on 16 vCPUs (AMD EPYC).", "Our DFT code, r²SCAN single point with density of states (11 atoms, 72 k-points, 576-point k-mesh for the density of states): 15 s on 16 vCPUs (AMD EPYC).", "Our DFT code, r²SCAN+SOC single point with density of states (11 atoms, 72 k-points, 576-point k-mesh for the density of states): 43 s on 16 vCPUs (AMD EPYC).", "Together these used 39 vCPU-minutes."]}}